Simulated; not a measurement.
{"formula": "W3MoSe2S6", "space_group": "P-6m2", "property": "band gap under pressure", "method": {"name": "r²SCAN+rVV10, from cells of slightly less and more volume with the shape and atoms relaxed, at 0 K", "program": "dft", "known_error": "In our tests of r²SCAN on nine mostly stiff crystals without moments, the gap's dE/d ln V was on average 1.0 eV from the measured one and its dE/dP 7 meV per GPa, though a soft crystal's error per GPa can be many times that."}, "notes": ["Its molecules, chains or layers are only weakly bound to one another, so the modulus, and any slope per GPa, is rough.", "The slopes leave out spin–orbit coupling, which can change them.", "The remaining notes are on the crystal's structure and ground state.", "With spin–orbit coupling a gap in r²SCAN+rVV10 is usually too narrow, so it needn't be nearer the real one than the gap without."], "caution": "Some of these results are doubtful; see the notes after them.", "values": {"gap_slope_with_pressure_meV_per_GPa": null, "gap_slope_with_log_volume_eV": null, "least_direct_gap_slope_with_log_volume_eV": -2.01, "hydrostatic_bulk_modulus_GPa": 40.7}, "structure": {"cell": {"a": 3.202, "c": 25.292}, "sites": [["W", "1a", 0, 0, 0], ["W", "2h", "1/3", "2/3", 0.2546], ["Mo", "1b", 0, 0, 0.5], ["Se", "2h", "1/3", "2/3", 0.0673], ["S", "2g", 0, 0, 0.1932], ["S", "2g", 0, 0, 0.3159], ["S", "2h", "1/3", "2/3", 0.4389]], "relaxed_in": "r²SCAN+rVV10", "starting_structure": "a calculated one from the Alexandria database"}, "ground_state": {"method": "r²SCAN+rVV10", "program": "dft", "energy_above_hull_meV_per_atom": 26, "band_gap_eV": 0.75, "band_gap_with_spin_orbit_eV": 0.57, "magnetic_order": "none"}, "notes_on_the_results": {"notes": ["With 2% less and more volume (steps of 0.02 in ln V), and the shape and atoms relaxed, the pressure changes by +0.93 and −0.70 GPa, which is a bulk modulus of 40.7 GPa. Each 1% of volume changes a by 0.11% and c by 0.78%.", "The r²SCAN+rVV10 gap changes by −21 meV when squeezed and by +3 meV when stretched. Those make no single slope, as the top of the valence bands moves to another k-point when stretched. The squeezed side alone gives a dE/d ln V of 1.06 eV and the stretched side 0.14, and neither counts as a result.", "The least direct gap changes by +40 meV when squeezed and by −40 meV when stretched, so its dE/d ln V is −2.01 eV and its dE/dP is 49.3 meV per GPa.", "The remaining notes are on the crystal's structure and ground state.", "The crystal's relaxation began in space group P3m1 with 12 atoms in the primitive cell, and ended within 0.03 Å of the higher symmetry of space group P-6m2.", "At its size, the gap in r²SCAN+rVV10 is typically 20 to 40% too narrow, by our tests, and can be under half the real one."]}, "run_times": {"this_property": ["r²SCAN+rVV10 relaxation in a fixed cell, 7 runs (12 atoms, 288 k-points): from 9 s (1 step) to 31 s (5 steps) on 16 vCPUs (AMD EPYC), summing to 2.0 min.", "r²SCAN+rVV10 single point with band energies, 3 runs (12 atoms, 200 k-points, bands at 31 k-points): 21 to 24 s each on 4 vCPUs (AMD EPYC), summing to 69 s.", "Together these used 37 vCPU-minutes."]}}